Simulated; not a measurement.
{"formula": "Zn2SnGeAs4", "space_group": "I-4", "property": "spin–orbit splittings at the band edges", "method": {"name": "r²SCAN with spin–orbit coupling", "program": "dft", "known_error": "In our tests on 11 semiconductors with no atom heavier than tellurium, r²SCAN's split-off energies were typically 5% under the measured ones (in Carrier and Wei, arXiv:cond-mat/0403409), while its gaps are usually too narrow, and its spin splittings have had only one test against measurement (Sakano et al., arXiv:1205.3005)."}, "notes": ["The bands, and so the gap, were made self-consistent with spin–orbit coupling, with no atom moved."], "caution": "Some of these results are doubtful; see the notes after them.", "values": {"r²SCAN_gap_without_the_coupling_eV": 0.48, "r²SCAN_gap_with_the_coupling_eV": 0.38, "valence_top_at": "Γ", "conduction_bottom_at": "Γ", "valence_split_off_energy_eV": 0.31, "valence_spin_splitting_meV": 0, "conduction_spin_splitting_meV": 0, "conduction_spin_splitting_coefficient_α_eV_Å": 0.11}, "structure": {"cell": {"a": 5.767, "c": 11.492}, "sites": [["Zn", "2a", 0, 0, 0], ["Zn", "2c", 0, 0.5, 0.25], ["Sn", "2b", 0, 0, 0.5], ["Ge", "2d", 0, 0.5, 0.75], ["As", "8g", 0.236, 0.2392, 0.8698]], "relaxed_in": "r²SCAN", "starting_structure": "a calculated one from the Open Quantum Materials Database"}, "ground_state": {"method": "r²SCAN", "program": "dft", "energy_above_hull_meV_per_atom": 6, "magnetic_order": "none"}, "notes_on_the_results": {"notes": ["r²SCAN's gap with the coupling, 0.38 eV, is well under HSE06's with spin–orbit coupling, 0.76, which can make the spin splittings many times too large.", "Without the coupling, the valence edge at Γ has three levels within 3.4 meV. With it, the second pair of levels there lies under 1 meV lower than the first, and the third 309 meV lower. That fits one threefold level which the crystal field has split, with a split-off energy of 309 meV, though the levels' orbitals weren't examined.", "Without the coupling, the conduction edge isn't a threefold level that lies clear of the other bands, so it gets no split-off energy.", "Spins at the valence edge: the band's two branches lie within 1 meV of each other. At Γ the level is fourfold, or nearly, so no one Rashba coefficient describes it. In the directions that were tried, a step of 0.004 Å⁻¹ parts the two levels nearest the gap as an α of up to 0.08 eV Å would, which doesn't count.", "Spins at the conduction edge: the band's two branches lie within 1 meV of each other. Near Γ they part by 2αk, with a linear coefficient α of 0.11 eV Å across [0 0 1] and next to nothing along it. The spins turn the opposite way to k as k goes round the point, in Dresselhaus's pattern. Their component along any one axis makes up at most 50% of their squared length, with each direction of k weighted by its splitting squared.", "The remaining notes are on the crystal's structure and ground state.", "In r²SCAN, a gap as narrow as this crystal's is often half the real one, or less."]}, "run_times": {"this_property": ["r²SCAN+SOC single point with band energies (8 atoms, 75 k-points, with a search for the band edges): 56 s on 16 vCPUs (AMD EPYC)."]}}